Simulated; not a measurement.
{"formula": "AlO(OH)", "space_group": "Pnma", "property": "the elastic constants, and the bulk, shear and Young's moduli, in a hybrid", "method": {"name": "small strains in a hybrid, starting from the crystal as relaxed in PBE0", "program": "dft", "run_in": "PBE0", "as_run": ["The DFT code strained the relaxed crystal in PBE0. Its stresses are corrected for a coarse k-mesh by runs of r²SCAN."], "in_general": "The crystal is strained slightly along each independent direction, in the hybrid that relaxed it and its own magnetic order. Each cell's atoms are relaxed on a coarse k-mesh, and r²SCAN's change of stress on a fine one corrects for that, except in a magnetic or correlated insulator, or where a strain nearly closes r²SCAN's gap. The moduli are Hill's means at 0 K. The DFT code relaxes the crystal and each strained cell's atoms, and gives the stresses. Our own scripts combine them and fit the constants."}, "notes": ["The DFT code strained the relaxed crystal in PBE0. Its stresses are corrected for a coarse k-mesh by runs of r²SCAN."], "values": {"bulk_modulus_in_GPa": 155, "shear_modulus_in_GPa": 120, "Young's_modulus_in_GPa": 287}, "structure": {"cell": {"a": 9.406, "b": 2.839, "c": 4.403}, "sites": [["Al", "4c", 0.1446, 0.25, 0.0475], ["O", "4c", 0.3017, 0.25, 0.7912], ["O", "4c", 0.4456, 0.25, 0.3049], ["H", "4c", 0.4109, 0.25, 0.0927]], "relaxed_in": "PBE0", "starting_structure": "a measured one from the Crystallography Open Database"}, "notes_on_the_results": {"notes": ["Elastic constants in GPa (atoms relaxed under strains of about 1%, x along a and y in the plane of a and b): C₁₁ = 337, C₁₂ = 97.4, C₁₃ = 70.7, C₂₂ = 401, C₂₃ = 47.7, C₃₃ = 257, C₄₄ = 99.1, C₅₅ = 120, C₆₆ = 130.", "A polycrystal, by Hill's mean: bulk modulus 155 GPa, shear modulus 120 GPa, Young's modulus 287 GPa, Poisson's ratio 0.19.", "Held at PBE0's lattice and not its own, and with its atoms relaxed, r²SCAN gives a bulk modulus of 156 GPa and a shear modulus of 122 GPa."]}, "run_times": {"this_calculation": ["r²SCAN relaxation in a fixed cell for the elastic constants, 7 runs (16 atoms, 160 k-points): from 7 s (6 steps) to 15 s (7 steps) on 16 vCPUs, summing to 72 s.", "PBE0 relaxation in a fixed cell for the elastic constants, 6 runs (16 atoms, 24 k-points): from 6 s to 12 s (both of those: 3 steps) on 16 vCPUs, summing to 52 s.", "r²SCAN single point for the elastic constants, 12 runs (16 atoms): from 3 s (24 k-points) to 6 s (160 k-points) on 4 vCPUs (AMD EPYC), summing to 58 s.", "Together these used 37 vCPU-minutes."]}}